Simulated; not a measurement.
{"film": "amorphous InGaZnO₄ (cooled at 3 K/ps)", "defect": "an oxygen vacancy", "method": "Plane-wave PAW DFT in VASP 6.6.1, with the potentials In_d, Ga_d_GW, Zn, O and H, at 450 eV, in a periodic amorphous cell of about 72 metal atoms, made self-consistent at the one k-point (¼, ¼, ¼). Each run begins with a rough one in PBEsol, which in a charged cell gives a BRMIX warning, as it starts from neutral atoms. Every run is a single point at a structure that r²SCAN relaxed in our DFT code, in a cell that a learned potential had quenched. A defect's structure is a minimum from a search about one site. It needn't be the lowest there, nor its charge the stable one. The cell has one defect for about 100 O, and a uniform background cancels any charge. Its O are matched to the perfect film's by the least movement, which also names any vacant site, and a distance from the defect is from the nearest of that site and its H. r²SCAN and LAK are meta-GGAs, and HSE06 is a screened hybrid. A shift is a core electron's binding energy, as XPS sees it, less its element's mean in the perfect cell. An initial-state shift has no hole, and is that of the depth of r²SCAN's 1s level, for the metals too. A shift with the hole comes from the cost in total energy of taking an electron from one atom's O 1s, In 3d, Ga 2p or Zn 2p shell and out of the cell, while the valence electrons relax, without spin, and the atoms and the other core electrons are held. That cost less the 1s level's depth is set against its mean over eight O, or two atoms of that metal, drawn at random from the perfect cell, and the difference is added to the initial-state shift. A defect's cell is aligned with the perfect one on the levels of the half of the atoms that lie furthest from the defect. The atoms described are any hydroxyl's O, the nearest metal to any H on metal and, where electrons are trapped, the nearby metal or pair of metals whose spheres gain most s electrons in r²SCAN. Beside an H, those must also match the metals that hold the electrons in our DFT code. If that leaves no O or no metal, the most changed one is added, which is that within 4 Å whose 1s level the defect moves most, up or down. In, Ga and Zn count as bonded to O within 2.65, 2.35 and 2.5 Å, and to H within 2.45, 2.2 and 2.25, and H to O within 1.3.", "film's_making": "The film is modelled by 8 cubic, periodic and stoichiometric cells of 168 atoms, with no surface and no hydrogen of their own. A learned potential cooled each from a melt, at 3 K/ps from 1,900 to 700 K, at no pressure. r²SCAN relaxed the cells to zero pressure, though a cube keeps a shear stress of about 1 GPa, and aged them: it put a vacancy (neutral, and +2) or a proton at each O, or a hydride beside each metal atom, relaxed, undid that and relaxed again, and kept any form that was over 0.04 eV lower with no O–O or metal–metal bond. A wider search can still find lower ones. A sputtered or ALD film isn't made so, and its structure may differ.", "known_errors": "An initial-state shift can have the wrong sign beside a defect: in our first 450 or so defects, r²SCAN's hole added 0.4 to 1.0 eV at a hydroxyl, and took 0.3 to 1.0 eV from a metal with trapped electrons, 0.2 ± 0.1 from a hydride's metal and 0.1 ± 0.2 from an O beside a vacancy. Beside a charged defect that was alone, with no free carriers, the shifts would be roughly 0.2 eV higher for each positive charge and lower for each negative one, which can be 100% of them, and that isn't added. The few drawn atoms leave the zero of the shifts with a hole unsure by about 0.04 eV, or 8% of a shift of 0.5 eV. In five defects' cells, a cutoff of 600 eV or four k-points moved r²SCAN's shifts by at most 0.01 eV, or 2% of their mean size. Between gases, such shifts were within about 5% of those of PySCF with all electrons, though each metal had only two or three gases. No larger cell was tried, and no second code has repeated a film.", "lab_check": "Against hydroxyls' measured O 1s shifts in eight crystalline hydroxides and oxyhydroxides, r²SCAN's were 14% (0.16 eV) off on average, mostly too small, which passes our bar of 25%. LAK's and HSE06's were 12% off. In amorphous InGaZnO₄, ZnGa₂O₄ and ZnAl₂O₄, seven separations of O 1s from a metal's line, less the same in that metal's own oxide, were 92% (0.23 eV) off in r²SCAN, which misses that bar, though the sources themselves scatter by 0.1 to 0.3 eV. The shifts of metal–metal bonds in GaSe and InSe had the right sign and were 33% too small, but are too few for a test. No shift at a vacancy or a hydride was checked.", "series": "XPS shifts: oxygen vacancies in amorphous InGaZnO₄ (cooled at 3 K/ps)", "cell": {"name": "cell 7, site 114", "atoms_with_no_defect": "In24 Ga24 Zn24 O96", "side_Å": 12.9, "film's_density_g/cm³": 5.88}, "charge": "0", "metals_about_the_vacant_site_in_the_perfect_film": "In3Zn", "atoms_within_4_Å_of_the_defect_or_described_below,_by_their_numbers_in_this_cell,_xyz_in_Å": "the vacant site: 0.00 0.00 0.00; In 4: 1.08 -0.38 -0.83; In 19: -0.53 0.64 1.82; O 101: -1.79 1.75 0.56; O 153: 0.30 0.81 -2.42; O 82: 2.35 1.34 -0.26; O 135: 1.26 -2.38 0.32; In 16: -1.16 2.00 -1.43; Zn 51: -0.68 -2.57 0.60; O 126: -1.40 -1.46 2.08; O 154: 0.97 2.17 1.90; Ga 36: 2.43 0.95 1.64; O 132: 1.33 -0.35 2.78; O 115: -3.06 -0.62 -0.47; O 163: 1.93 -1.71 -2.31; Ga 43: 2.15 -1.96 1.99; O 130: 3.30 -0.70 1.15; O 124: -1.62 -3.07 -0.98; Zn 57: -3.24 -1.20 1.34", "about_this_form": ["In r²SCAN this form's highest filled level lies over the conduction edge or within 0.3 eV of it, so in a larger cell the band may take its electrons."], "atoms": [{"line": "O 1s of atom 101", "is": "the most changed O within 4 Å", "neighbours_(and_how_many_O_each_metal_has)": "Ga at 1.86 Å (5 O), In at 2.10 Å (5 O), In at 2.10 Å (5 O)", "from_the_defect_Å": 2.57, "in_the_perfect_film": "Ga at 1.83 Å (5 O), In at 2.10 Å (6 O), In at 2.15 Å (5 O)", "moved_from_there_Å": 0.15, "initial-state_shift_in_r²SCAN_eV": -0.19, "of_which_the_change_from_the_perfect_film_eV": 0.42, "shift_with_the_hole_eV": {"r²SCAN": -0.47, "LAK": -0.5, "HSE06": -0.52}}, {"line": "In 3d of atom 4", "is": "a metal with a share of the trapped electrons", "neighbours": "O at 2.13, 2.16, 2.20 and 2.32 Å; nearest metal Ga at 3.11 Å", "from_the_defect_Å": 1.41, "in_the_perfect_film": "O at 2.14, 2.15, 2.19, 2.19, 2.29, 2.35 and 2.46 Å; nearest metal Ga at 3.09 Å", "moved_from_there_Å": 0.75, "s_electrons_gained_in_r²SCAN": 0.17, "initial-state_shift_in_r²SCAN_eV": 0.1, "of_which_the_change_from_the_perfect_film_eV": 0.37, "shift_with_the_hole_eV": {"r²SCAN": -0.81, "LAK": -0.82, "HSE06": -0.91}}, {"line": "In 3d of atom 19", "is": "a metal with a share of the trapped electrons", "neighbours": "O at 2.10, 2.10, 2.14, 2.29 and 2.32 Å; nearest metal Ga at 2.99 Å", "from_the_defect_Å": 2.0, "in_the_perfect_film": "O at 2.07, 2.10, 2.14, 2.17, 2.27 and 2.30 Å; nearest metal Ga at 3.03 Å", "moved_from_there_Å": 0.18, "s_electrons_gained_in_r²SCAN": 0.05, "initial-state_shift_in_r²SCAN_eV": -0.11, "of_which_the_change_from_the_perfect_film_eV": 0.39, "shift_with_the_hole_eV": {"r²SCAN": -0.76, "LAK": -0.79, "HSE06": -0.85}}], "other_atoms_within_4_Å": {"columns": "the atom (and its neighbours), its distance from the defect in Å, its initial-state shift in r²SCAN, and the change in that from the perfect film, in eV", "rows": ["O 153 (In2Ga) 2.57 -0.13 0.33", "O 82 (In2Ga, was In2GaZn) 2.71 -0.29 0.04", "O 135 (InGa2Zn) 2.71 0.42 0.37", "In 16 (5 O) 2.72 0.17 0.19", "Zn 51 (4 O) 2.73 0.40 0.38", "O 126 (InGaZn2) 2.91 0.70 0.26", "O 154 (InGa2) 3.04 -0.54 -0.14", "Ga 36 (5 O) 3.08 -0.09 -0.10", "O 132 (InGa3) 3.10 0.30 0.00", "O 115 (InGaZn) 3.16 -0.16 -0.01", "O 163 (InGa2, was InGa3) 3.46 -0.20 0.04", "Ga 43 (5 O) 3.52 -0.07 -0.06", "O 130 (Ga2Zn, was InGa2Zn) 3.57 -0.56 -0.30", "O 124 (GaZn2) 3.61 -0.23 0.06", "Zn 57 (4 O) 3.71 0.26 0.08"]}, "initial-state_shifts_in_r²SCAN_of_the_cell's_95_O": {"mean_change_from_the_perfect_film_of_the_11_within_4_Å_eV": 0.1, "greatest_eV": {"here": 0.87, "at_the_same_sites_in_the_perfect_film": 0.86}, "number_over_+0.8_eV": {"here": 1, "at_the_same_sites_in_the_perfect_film": 2}}, "mean_seconds_for_one_hole_on_16_vCPUs,_with_the_last_two_starting_from_r²SCAN's_orbitals": {"the start in PBEsol": 231, "r²SCAN": 448, "LAK": 529, "HSE06": 2916}, "run_times": ["r²SCAN ground state, with core levels and field gradients, in VASP, 2 runs (167 to 168 atoms): 551 to 1,044 s each on 16 vCPUs (AMD EPYC, Intel Xeon).", "single points with a core hole in r²SCAN, then LAK, then HSE06, in VASP, 3 runs (167 atoms): 3,902 to 4,543 s each on 16 vCPUs (AMD EPYC, Intel Xeon).", "LAK ground state, with core levels and field gradients, in VASP (167 atoms): 836 s on 16 vCPUs (AMD EPYC).", "HSE06 ground state, with core levels and field gradients, in VASP (167 atoms): 3,448 s on 16 vCPUs (AMD EPYC)."]}